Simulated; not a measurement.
{"formula": "RbBeCrTe3", "space_group": "Cmcm", "property": "plasma frequency and Fermi velocity", "method": {"name": "r²SCAN+rVV10", "program": "The DFT code and BoltzTraP2 26.3.1", "known_error": "In our tests on 28 metals, its plasma frequencies missed the measured ones by 13% in the median and were mostly too high, most of all in the magnets Fe and FeSn, at 1.7 and 2.6 times the measured."}, "notes": ["BoltzTraP2 interpolated the bands from 327 irreducible k-points. The sums over the Fermi surface are at 300 K, without spin–orbit coupling. The plasma frequency is Drude's, unscreened. All electrons are taken to have one mean free path λ, which isn't calculated. Correlations that make electrons heavier are left out.", "These are the figures of the magnetic order that is given, and can change much with that order.", "The remaining notes are on the crystal's structure and ground state.", "r²SCAN+rVV10 can give a metal moments that are too large, or that the real one lacks, and can choose the wrong order."], "caution": "Some of these results are doubtful; see the notes after them.", "structure": {"cell": {"a": 4.02, "b": 15.944, "c": 10.725}, "sites": [["Rb", "4c", 0, 0.2536, 0.25], ["Be", "4c", 0, 0.5379, 0.25], ["Cr", "4a", 0, 0, 0], ["Te", "4c", 0, 0.9446, 0.25], ["Te", "8f", 0, 0.3859, 0.5529]], "relaxed_in": "r²SCAN+rVV10", "starting_structure": "a calculated one from the Open Quantum Materials Database"}, "values": {"plasma_frequency_eV": 1.19, "rms_fermi_velocity_1e5_m_per_s": 3.31, "resistivity_times_mean_free_path_1e-16_ohm_m2": 124, "lowest_plasma_frequency_eV": 0.16, "highest_plasma_frequency_eV": 1.56, "resistivity_times_mean_free_path_along_best_axis_1e-16_ohm_m2": 70.3, "resistivity_times_mean_free_path_along_worst_axis_1e-16_ohm_m2": null, "spin_polarisation_of_current_percent": 83}, "ground_state": {"method": "r²SCAN+rVV10", "program": "dft", "energy_above_hull_meV_per_atom": 14, "magnetic_order": "ferromagnetic", "kind_of_order_is_decided_in_this_method": false}, "notes_on_the_results": {"notes": ["The plasma frequency is 1.56 eV along c, 1.34 along a and 0.16 along b, with a root mean square of 1.19.", "The resistivity times λ is 70.3 × 10⁻¹⁶ Ω m² along c, 102 along a and 4200 along b, with a harmonic mean of 124. A product of over 999 isn't given as a value, since it is only rough, and the k-mesh's noise can make it far too low.", "The mean plasma frequency is 1.14 eV for the majority spin and 0.34 eV for the minority spin, which add in squares. In these sums the two spins have 0.12 and 0.02 states per eV and atom, with root-mean-square velocities of 3.39 and 2.71 × 10⁵ m/s. With one relaxation time, the current's spin polarisation is 83%, in favour of the majority spin.", "A plasma frequency under 0.2 eV may be mostly the k-mesh's noise.", "In this method it has few carriers, whose number rests on a slight overlap of the bands, so these figures are only rough.", "The remaining notes are on the crystal's structure and ground state.", "The magnetic order is undecided, since the lowest states are too close to rank with confidence."]}, "run_times": {"this_property": ["r²SCAN+rVV10 single point with band energies, 5 runs (12 atoms, 320 k-points, spin-polarised): from 30 s to 85 s (both of those: bands at 320 k-points) on 16 vCPUs, summing to 4.9 min.", "BoltzTraP2, band interpolation and Boltzmann transport, 3 runs (12 atoms, 6 bands): from 2 s (54 irreducible k-points) to 3 s (327 irreducible k-points) on 4 vCPUs (AMD EPYC), summing to 8 s.", "Together these used 78 vCPU-minutes."]}}